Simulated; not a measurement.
{"formula": "Hf6AlBi2", "space_group": "P-62m", "property": "orbital make-up of the electronic states", "method": {"name": "r²SCAN, with Löwdin's projections of the states", "program": "our DFT code", "known_error": "In our tests on 61 crystals, our DFT code and VASP agreed within 0.05 eV on a centre and 1 point on a share nine times in ten, but another choice of orbitals often changes a share by 10 to 60% of itself, and typically moves a centre by 0.1 eV, or by 0.3 for an early metal's d and 0.7 for a metal's p."}, "notes": ["Our DFT code projects the states on free atoms' orbitals, made orthogonal by Löwdin's method, and our own script averages over energy, so counts and shares are approximate.", "A shell's centre is the mean energy of the middle 80% of its filled states, over all its element's atoms, and its marks are the means around their 10% and 90% points. Its count includes its share of the bonds, so a formally empty shell has one too.", "Energies are from the Fermi level, and states are counted down to −17 eV. A shell may have gaps between its marks, so its centre is a mean and needn't be a level. Weight in a distant band can pull a mark far out, and the centre too.", "Densities of states are of both spins, and are converged to about 5%, except beside narrow peaks and in dips. Those at the Fermi level are averaged over about 0.1 eV, so beside a steep edge they take in its tail.", "The rest of the states lies in shells that aren't named, such as most elements' outer s, or in no orbital, as between the atoms. Most metals' empty p shells aren't projected on, so their neighbours' counts and shares take in part of that weight.", "These states are calculated without spin–orbit coupling, which would split Bi 6p and Hf 5d."], "structure": {"cell": {"a": 7.577, "c": 4.024}, "sites": [["Hf", "3f", 0.3886, 0, 0], ["Hf", "3g", 0.765, 0, 0.5], ["Al", "1a", 0, 0, 0], ["Bi", "2d", "1/3", "2/3", 0.5]], "relaxed_in": "r²SCAN", "starting_structure": "a calculated one from the Open Quantum Materials Database"}, "values": {"filled_shells": {"Hf 5d": {"electrons_per_atom": 3.1, "centre_eV": -1.83, "lower_mark_eV": -5.2, "upper_mark_eV": -0.5}, "Al 3p": {"electrons_per_atom": 2.4, "centre_eV": -2.56, "lower_mark_eV": -5.0, "upper_mark_eV": -1.1}, "Bi 6s": {"electrons_per_atom": 1.5, "centre_eV": -12.13, "lower_mark_eV": -12.7, "upper_mark_eV": -9.9}, "Bi 6p": {"electrons_per_atom": 3.6, "centre_eV": -3.85, "lower_mark_eV": -5.6, "upper_mark_eV": -1.9}}, "states_at_the_fermi_level_per_eV_per_atom": 0.18, "mean_states_per_eV_per_atom_in_ranges_from_the_fermi_level": {"−1.5 to 0 eV": 0.96, "−0.3 to 0 eV": 0.34, "0 to 0.3 eV": 0.21, "0 to 1.5 eV": 0.7}, "shares_at_the_fermi_level_percent": {"Hf 5d": 92, "Bi 6p": 2, "Al 3p": 2, "the rest": 4}, "states_at_the_fermi_level_per_eV_per_atom_of_its_element": {"Hf 5d": 0.25, "Al 3p": 0.027, "Bi 6s": 0.001, "Bi 6p": 0.018}}, "ground_state": {"method": "r²SCAN", "program": "our DFT code", "energy_above_hull_meV_per_atom": 0, "magnetic_order": "none"}, "notes_on_the_results": {"notes": ["Within 1.5 eV of the Fermi level the density of states, per eV and atom and averaged over about 0.1 eV, is highest (1.81) at +0.95 eV. It stays above half of that from +0.78 to +1.13 eV. Within 1.5 eV of the Fermi level it is lowest (0.17) at +0.05 eV."]}, "run_times": {"this_property": ["Our DFT code, r²SCAN single point with density of states (9 atoms, 324 k-points, 1,600-point k-mesh for the density of states): 45 s on 16 vCPUs (Intel Xeon)."]}}